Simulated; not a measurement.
{"formula": "Y4Bi2PTe", "space_group": "P2/m", "property": "electric field gradients and quadrupole couplings", "method": {"name": "r²SCAN+rVV10", "program": "dft", "known_error": "In our tests on 74 crystals, 83 quadrupole couplings of various elements lay typically 10% from the measured ones, and within 25% four times in five, though small ones can be far off."}, "notes": ["The gradients are for atoms at rest. Vzz is the tensor's principal value of largest size. A coupling is the size of eQVzz/h, for the isotope's tabulated quadrupole moment Q (Stone, IAEA, INDC(NDS)-0833, 2021, and for Bi arXiv:2503.19488). A site's number counts its element's sites in the structure's order. The gradients are calculated with harder PAW data than usual, which can change the gradients at elements other than Bi by about a tenth.", "Spin–orbit coupling is left out, which can move the gradients at and beside Bi and Te. In our tests it moved some heavy elements' by next to nothing, and Bi's in Bi₂Se₃ by over half."], "caution": "Some of these results are doubtful; see the notes after them.", "structure": {"cell": {"a": 7.489, "b": 4.291, "c": 7.47, "beta": 109.29}, "sites": [["Y", "2m", 0.2284, 0, 0.7301], ["Y", "2n", 0.2347, 0.5, 0.2608], ["Bi", "1a", 0, 0, 0], ["Bi", "1e", 0.5, 0.5, 0], ["P", "1f", 0, 0.5, 0.5], ["Te", "1g", 0.5, 0, 0.5]], "relaxed_in": "r²SCAN+rVV10", "starting_structure": "a calculated one from the Alexandria database"}, "values": {"sites": {"Y1": {"Vzz_1e21_V_per_m2": 1.51, "asymmetry": 0.03}, "Y2": {"Vzz_1e21_V_per_m2": -1.54, "asymmetry": 0.33}, "Bi1": {"Vzz_1e21_V_per_m2": 4.2, "asymmetry": 0.14, "Vzz_axis": "at 46° to its shortest bond (to Y)", "isotope": "209Bi", "quadrupole_coupling_size_MHz": 42.8, "highest_NQR_line_MHz": 7.13}, "Bi2": {"Vzz_1e21_V_per_m2": 6.77, "asymmetry": 0.06, "Vzz_axis": "at 76° to its shortest bond (to Y)", "isotope": "209Bi", "quadrupole_coupling_size_MHz": 69.1, "highest_NQR_line_MHz": 11.5}, "P": {"Vzz_1e21_V_per_m2": -0.71, "asymmetry": 0.26}, "Te": {"Vzz_1e21_V_per_m2": -4.62, "asymmetry": 0.29}}}, "ground_state": {"method": "r²SCAN+rVV10", "program": "dft", "energy_above_hull_meV_per_atom": 74, "magnetic_order": "none"}, "notes_on_the_results": {"notes": ["By Löwdin's projections, Bi1's p orbital along the axis of Vzz holds 1.31 electrons, and the two across it 1.31 each on average; Bi2's p orbital along the axis of Vzz holds 1.32 electrons, and the two across it 1.33 each on average. These counts move charge from anions to cations, so they compare only between sites with like neighbours, and to about 0.03 electron. In our tests an imbalance of under 0.2 electron followed the gradient poorly.", "At Y1, Y2, P and Te, a coarser mesh of k-points may change the gradient by up to a quarter, or by 0.04 × 10²¹ V/m² where it is small."]}, "run_times": {"this_property": ["r²SCAN+rVV10 single point with electric field gradients, 2 runs (8 atoms, 800 eV cutoff): 67 s (864 k-points) and 1.8 min (1,760 k-points) on 16 vCPUs (Intel Xeon).", "r²SCAN+rVV10 single point (8 atoms, 384 k-points): 8 s on 16 vCPUs (AMD EPYC).", "Together these used 49 vCPU-minutes."]}}